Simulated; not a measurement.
{"formula": "NaLiCe2S4", "space_group": "Imma", "property": "band gap", "method": {"name": "HSE06, without phonons or spin–orbit coupling", "program": "dft", "known_error": "We have no test on such magnets, and in our tests on 44 magnetic insulators of 3d metals HSE06 missed the measured gap by 0.7 eV on average."}, "notes": ["Coordinates of k are in the reciprocal axes of the conventional cell.", "The remaining notes are on the crystal's structure and ground state.", "r²SCAN leaves the 4f electron of trivalent Ce at the Fermi level, which can make an insulator a metal. A partly filled 4f shell has several states in r²SCAN, and a calculation can end in one that is up to 0.1 eV per atom above the lowest.", "r²SCAN can choose the wrong magnetic order, or give one to a crystal that really has none."], "caution": "The crystal's structure or ground state is in some doubt; see the notes after the results.", "structure": {"cell": {"a": 8.141, "b": 8.198, "c": 11.563}, "sites": [["Na", "4c", 0.25, 0.25, 0.25], ["Li", "4a", 0, 0, 0], ["Ce", "4b", 0, 0, 0.5], ["Ce", "4d", 0.25, 0.25, 0.75], ["S", "8h", 0, 0.0075, 0.7479], ["S", "8i", 0.2471, 0.25, 0.5035]], "relaxed_in": "r²SCAN", "starting_structure": "a calculated one from the Alexandria database"}, "values": {"band_gap_eV": 2.5, "gap_type": "direct", "valence_top_at": "Γ", "conduction_bottom_at": "Γ", "least_direct_gap_eV": 2.5}, "ground_state": {"method": "r²SCAN", "program": "dft", "energy_above_hull_meV_per_atom": 35, "band_gap_eV": 0.49, "magnetic_order": "ferromagnetic", "kind_of_order_is_decided_in_this_method": false}, "notes_on_the_results": {"notes": ["Both edges belong to the majority spin.", "The valence bands are as high at the zone-boundary point k = (0, 0, 1), to within 0.01 eV.", "HSE06 was started in more than one way, since it can stay in whichever state of an open shell it begins with.", "The run that is given began from a filling of the orbitals that a search in PBEsol+U had found, with a U on the d or f orbitals in its semilocal first stage alone.", "It ends 5.5 meV per atom below the state that HSE06 reaches from r²SCAN's moments alone, on the same structure.", "The remaining notes are on the crystal's structure and ground state.", "The magnetic order is undecided, since the lowest states are too close to rank with confidence.", "The gap depends on the order: in r²SCAN and on the same k-points, another state, with opposed spins and no net moment, has a gap that is 0.08 eV wider."]}, "run_times": {"this_property": ["HSE06 single point with band energies, 2 runs (16 atoms, 3×3×3 k-mesh, bands at 5 k-points, spin-polarised): 9.8 to 14 min each on 16 vCPUs (Intel Xeon).", "PBEsol+U single point (16 atoms, 2×2×2 k-mesh, spin-polarised): 3.9 min on 4 vCPUs (Intel Xeon).", "PBEsol+U single point (16 atoms, 2×2×2 k-mesh, spin-polarised): 9 s on 16 vCPUs (Intel Xeon).", "PBEsol+U search for the lowest filling of the orbitals (16 atoms, 2×2×2 k-mesh, spin-polarised, light settings): 65 s on 4 vCPUs (Intel Xeon).", "Together these used 6.6 vCPU-hours."]}}